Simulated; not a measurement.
{"formula": "ZnSnF6", "space_group": "R-3", "property": "point defect", "of": {"defect": "O on F's site"}, "method": {"name": "HSE06 supercell at one k-point, with the atoms held where r²SCAN left them after a search in PBEsol, and corrected for its size", "program": "VASP 6.6.1, with our DFT code for the band gap and the permittivities, and pydefect 0.10.1 for the correction", "known_error": "Only two deep acceptors' levels were checked, which were 0.06 and 0.13 eV deeper than measured."}, "notes": ["Charges from +1 to −1 were calculated, in a supercell of 64 atoms whose images lie 10.3 Å apart. There, at one mean-value k-point, away from Γ, VASP relaxed eleven defect structures with PBEsol, and then, with r²SCAN, the best at each charge that the defect held. A relaxation stops, often at its first step in the second functional, once it is predicted to gain under 4 meV more in the first or 8 meV in the second, and that gain is counted. One that runs out of steps may have up to 50 meV left. The size correction (after Kumagai and Oba) uses a static permittivity of 5.7 to 6.4 by axis.", "VASP then ran HSE06 on three of the defect's structures and on the perfect cell, with the atoms held. Those are the states that were stable in r²SCAN or might become so, and the hybrid hasn't tested any other charge. The valence-band top is the perfect cell's highest level, moved by r²SCAN's step from its k-point to the true top, and the gap of 6.4 eV is HSE06's by our DFT code. These values leave out spin–orbit coupling, which hardly changes the ground state's gap.", "Each charge's spin was chosen at a k-point that splits degenerate levels, and in PBEsol unless another came close there, so a higher one may be the true one. Only the nearest neighbours are listed, so longer bonds may be left out.", "The remaining notes are on the crystal's structure and ground state.", "The gap of a halide in r²SCAN is typically 25 to 35% too narrow, by our tests."], "caution": "Some of these results are doubtful; see the notes after them.", "structure": {"cell": {"a": 5.137, "c": 13.936}, "sites": [["Zn", "3a", 0, 0, 0], ["Sn", "3b", 0, 0, 0.5], ["F", "18f", 0.0037, 0.373, 0.2488]], "relaxed_in": "r²SCAN", "starting_structure": "a calculated one from the Materials Project"}, "values": {"host_band_gap_eV": 6.36, "stable_charges": [1, 0, -1], "transition_levels": [{"charges": "+1/0", "above_valence_band_eV": 1.01, "below_conduction_band_eV": 5.35}, {"charges": "0/-1", "above_valence_band_eV": 4.05, "below_conduction_band_eV": 2.31}]}, "ground_state": {"method": "r²SCAN", "program": "our DFT code", "energy_above_hull_meV_per_atom": 0, "magnetic_order": "none"}, "notes_on_the_results": {"notes": ["As the Fermi level rises through the gap, the defect's charge goes from +1 to 0, then −1. (+1/0) lies 1.01 eV above the valence-band top and 5.35 eV below the conduction-band bottom. (0/−1) lies 4.05 eV above the valence-band top and 2.31 eV below the conduction-band bottom.", "Counting from the valence-band top, the study from r²SCAN's energies, in the same gap, has (+1/0) at 1.36 eV; (0/−1) at 4.00 eV.", "At a charge of −1, it has 1 Zn at 1.86 Å and 1 Sn at 1.89 Å, where F had 1 Sn at 1.97 Å and 1 Zn at 2.02 Å. At a charge of 0, with one unpaired electron and 95% of the atoms' spin on one O, it has 1 Zn at 1.98 Å and 1 Sn at 2.04 Å, where F had 1 Sn at 1.97 Å and 1 Zn at 2.02 Å. At a charge of +1, with two unpaired electrons and 85% of the atoms' spin on one O, it has 1 Zn at 2.06 Å and 1 Sn at 2.23 Å, where F had 1 Sn at 1.97 Å and 1 Zn at 2.02 Å.", "At a charge of +1, HSE06 leaves a force of 1.3 eV/Å, net of any in the perfect cell, on an atom, so that state might gain up to some tenths of an eV by relaxing.", "HSE06 often makes so wide a gap too narrow, by a few tenths of an eV or, in the widest, by over 2 eV, so levels may lie further from one edge or both than is given, and one just inside the true gap may be missed."]}, "run_times": {"this_property": ["Our DFT code, r²SCAN single point (8 atoms, 98 k-points): 6 s on 4 vCPUs (AMD EPYC).", "Our DFT code, HSE06 single point (8 atoms, 4×4×4 k-mesh): 11 s on 16 vCPUs (AMD EPYC).", "Our DFT code, r²SCAN single point with band energies (8 atoms, 6×6×6 k-mesh, bands at 4 k-points): 7 s on 4 vCPUs (AMD EPYC).", "Our DFT code, r²SCAN DFPT Γ-point phonons, permittivity and Born charges with their ground state (8 atoms, 98 k-points, further k-points of its own for the field's response): 11 s on 16 vCPUs (AMD EPYC).", "pydefect, finite-size charge corrections, 12 runs: 2 to 3 s each on 4 vCPUs, summing to 25 s.", "Its runs, timed or not, include those on the perfect crystal, and the semilocal search for the defect's structures."]}}